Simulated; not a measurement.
{"formula": "YCrGe3", "space_group": "P6_3/mmc", "property": "magnetic moments under pressure", "method": {"name": "r²SCAN, from cells of slightly less and more volume with the shape and atoms relaxed, at 0 K", "program": "dft", "known_error": "In our tests of r²SCAN on three strongly magnetic metals, the net moment's fall with pressure was within 12% of the measured one in two of them, but three times too small in YFe₂, and in 29 crystals whose d ln m/d ln V was 1 or more, another meta-GGA found no magnetic order in half, and typically differed by a factor of two in the rest."}, "notes": ["The remaining notes are on the crystal's structure and ground state.", "r²SCAN puts the magnetic metals Cr, Fe and Co too low in energy beside many of their compounds, so one that has been made can seem unstable, most of all where that element is among its competing phases.", "A non-collinear magnetic order, of which none was calculated, may be lower.", "r²SCAN can give a metal moments that are too large, or that the real one lacks, and can choose the wrong order."], "structure": {"cell": {"a": 6.077, "c": 5.779}, "sites": [["Y", "2c", "1/3", "2/3", 0.25], ["Cr", "2a", 0, 0, 0], ["Ge", "6h", 0.8045, 0.609, 0.25]], "relaxed_in": "r²SCAN", "starting_structure": "a calculated one from the Alexandria database"}, "values": {"log_moment_slope_with_log_volume": 1.51, "hydrostatic_bulk_modulus_GPa": 85.4}, "ground_state": {"method": "r²SCAN", "program": "dft", "energy_above_hull_meV_per_atom": 44, "magnetic_order": "antiferromagnetic"}, "notes_on_the_results": {"notes": ["With 2% less and more volume (steps of 0.02 in ln V), and the shape and atoms relaxed, in the same magnetic order, the pressure changes by +1.79 and −1.62 GPa, which is a bulk modulus of 85.4 GPa. Each 1% of volume changes a by 0.26% and c by 0.47%.", "The integral of the spin density's size, which is 0.68 μB per atom, changes by −3.05% when squeezed and by +2.98% when stretched, so d ln m/d ln V is 1.51."]}, "run_times": {"this_property": ["r²SCAN relaxation in a fixed cell, 5 runs (20 atoms, 320 k-points, spin-polarised): from 33 s (1 step) to 1.7 min (3 steps) on 16 vCPUs, summing to 4.6 min."]}}